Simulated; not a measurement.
{"formula": "Cr3SeBr7", "space_group": "P3m1", "property": "magnetic ground state among collinear orders", "method": {"name": "r²SCAN+U+rVV10 (U = 1 eV on Cr)", "program": "dft", "known_error": "On oxides and halides with a U in our tests, it told rightly whether a magnet has a net moment or is an antiferromagnet in 158 of 184, missed measured ordered moments by 0.3 μB on average, and gave an order to 10 of 11 that really have none. Its competing phases and elements may have used any of our builds. Put on one zero, their energies agreed within 0.13 meV per atom in nine of ten, but about one magnetic run in fifty ended in another state."}, "notes": ["The moments are spins alone, and a site's is that within a sphere whose radius is about 0.4 of its atom's shortest bond.", "A label such as Br2 counts that element's sites, in the structure's order.", "In our tests on five chlorides and bromides, the gap in r²SCAN with a U was up to 1.5 eV too narrow."], "caution": "Some of these results are doubtful; see the notes after them.", "structure": {"cell": {"a": 7.299, "c": 6.068}, "sites": [["Cr", "3d", 0.1636, 0.8364, 0], ["Se", "1a", 0, 0, 0.2269], ["Br", "1b", "1/3", "2/3", 0.7516], ["Br", "3d", 0.4959, 0.5041, 0.2305], ["Br", "3d", 0.8378, 0.1622, 0.7618]], "relaxed_in": "r²SCAN+U+rVV10 (U = 1 eV on Cr)", "starting_structure": "a calculated one, made by putting other elements into a structure from the Materials Project or the Crystallography Open Database and relaxing it with the learned potential PET-OMat"}, "values": {"magnetic_order": "ferromagnetic", "kind_of_order_is_decided_in_this_method": true, "net_moment_μB_per_formula_unit": 9.0, "magnetisation_T": 0.37, "site_moments_μB": {"Cr": 2.97, "Se": -0.24, "Br2": -0.06, "Br3": -0.06}, "list_of_orders": [{"order": "parallel spins", "energy_meV_per_magnetic_atom": 0}, {"order": "spins opposed in none of the Cr–Cr pairs at 3.58 Å, none at 3.72 Å and all at 6.07 Å", "energy_meV_per_magnetic_atom": 1.9}, {"order": "spins opposed in none of the Cr–Cr pairs at 3.58 Å, 2/3 at 3.72 Å and none at 6.07 Å", "energy_meV_per_magnetic_atom": 4.5}, {"order": "spins opposed in none of the Cr–Cr pairs at 3.58 Å, 2/3 at 3.72 Å and all at 6.07 Å", "energy_meV_per_magnetic_atom": 6.1}]}, "ground_state": {"method": "r²SCAN+U+rVV10", "program": "dft", "energy_above_hull_meV_per_atom": 12}, "notes_on_the_results": {"notes": ["By their coarse meshes of k-points, the list's energies can be several meV off.", "This is the lowest state found from 15 collinear starts. The list's distances and energies, per Cr, are from rougher runs with fewer k-points, on the structure relaxed from parallel spins. With the two compared states relaxed and with the full k-points, the best other state lies 1.9 meV per Cr higher. The list leaves out further states, from +34 up."]}}